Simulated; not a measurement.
{"formula": "K2ThMo3O12", "space_group": "C2/c", "property": "relaxed structure and formation energy", "method": {"name": "r²SCAN", "program": "our DFT code", "known_error": "On oxides and halides in our tests, it missed measured formation enthalpies by 0.07 eV per atom and volumes by 1% on average. Its competing phases and elements may have used any of our builds. Put on one zero, their energies agreed within 0.13 meV per atom in nine of ten, but about one magnetic run in fifty ended in another state."}, "notes": ["A learned potential took the relaxation's first steps, and DFT finished it. No distortion of lower symmetry was looked for, except any that an order of spins or orbitals brings, so the crystal may be unstable against one.", "The values with spin–orbit coupling rest on a further run, with no atom moved. All the others leave it out. In our tests on ThN and ThTe, the coupling raised the formation energy by 0.01 eV per atom in our DFT code, but by 0.06 and 0.03 in VASP.", "The hull is built from a list of measured and predicted phases of these elements, in the same method. Most of those were relaxed by a learned potential and then loosely by DFT, which in a few left the potential's cell as it was.", "In our tests the cohesive energies of 22 transition metals missed by 0.4 eV per atom on average, and a compound carries its elements' errors in proportion.", "In our tests the cohesive energies of Th to Cm missed by up to 1 eV per atom.", "A label such as Mo1 counts that element's sites, in the structure's order.", "The formation energy is relative to bcc K, fcc Th, bcc Mo and O₂ molecules.", "Thorium has no stable isotope, so this crystal is radioactive.", "In a wide-gap oxide of Ti, V, Nb, Ta, Mo or W, the gap in r²SCAN is typically 0 to 15% below the measured edge of absorption, by our tests."], "caution": "Some of these results are doubtful; see the notes after them.", "values": {"formation_energy_eV_per_atom": -2.568, "energy_above_hull_meV_per_atom": 0, "cohesive_energy_eV_per_atom": 5.82, "band_gap_eV": 3.99, "gap_is_direct": false, "least_direct_gap_eV": 4.01, "density_g_per_cm3": 4.72, "volume_Å3_per_atom": 15.45, "magnetic_order": "none", "formation_energy_with_spin_orbit_eV_per_atom": -2.567, "band_gap_with_spin_orbit_eV": 3.99, "least_direct_gap_with_spin_orbit_eV": 4.01, "dimensions_of_bonding": 3, "is_polar": false, "nearest_neighbours_Å": {"Mo–O": 1.72, "Th–O": 2.33, "K–O": 2.7}, "neighbours": {"K": "8 O at 2.70 to 2.96 Å", "Th": "8 O at 2.33 to 2.56 Å [ThO₈ triangular dodecahedron]", "Mo1 and Mo2": "4 O at 1.72 to 1.89 Å [MoO₄ tetrahedron, angles 105 to 117°]", "O1 and O4": "1 Mo at 1.80 to 1.83 Å, 1 Th at 2.33 to 2.40 Å and 1 K at 2.78 to 2.91 Å", "O2, O5 and O6": "1 Mo at 1.72 to 1.73 Å and 2 K at 2.70 to 2.96 Å", "O3": "1 Mo at 1.89 Å and 2 Th at 2.45 and 2.56 Å"}, "shortest_distances_of_other_pairs_Å": {"Th–Mo": 3.76, "Mo–Mo": 3.79, "K–Mo": 3.85, "K–K": 4.0}, "lowest_mixture_of_other_formulas": [{"formula": "K4ThMo4O16", "space_group": "I4_1/a", "share_of_atoms": 0.694, "formation_energy_eV_per_atom": -2.502, "structure_is_from": "the Materials Project"}, {"formula": "ThMo2O8", "space_group": "Pbca", "share_of_atoms": 0.306, "formation_energy_eV_per_atom": -2.703, "structure_is_from": "the Materials Project"}], "energy_above_that_mixture_meV_per_atom": -4}, "measured": ["Measured at 293 K: a = 17.649 Å, b = 12.143 Å, c = 5.369 Å and β = 105.76° (Acta Crystallographica C, 1991; COD 2020751). The relaxed volume is 0.4% larger. In the measured cell, the relaxed fractional coordinates put every atom within 0.05 Å of its measured place.", "Measured: density 4.75 g/cm³ (monoclinically distorted scheelite, from lattice constants, X-ray).", "Measured: volume 15.33 Å³/atom (diffraction)."], "structure": {"cell": {"a": 17.741, "b": 12.122, "c": 5.371, "beta": 105.65}, "sites": [["K", "8f", 0.1676, 0.1221, 0.4225], ["Th", "4e", 0, 0.3714, 0.25], ["Mo", "4e", 0, 0.8571, 0.25], ["Mo", "8f", 0.1562, 0.3898, 0.8973], ["O", "8f", 0.0424, 0.2272, 0.5405], ["O", "8f", 0.0734, 0.0606, 0.9346], ["O", "8f", 0.074, 0.4604, 0.6516], ["O", "8f", 0.1084, 0.3121, 0.0971], ["O", "8f", 0.2062, 0.3009, 0.7509], ["O", "8f", 0.2229, 0.4729, 0.1115]], "relaxed_in": "r²SCAN", "before_relaxation": {"source": "a measured one from the Crystallography Open Database", "space_group": "C2/c", "cell": {"a": 17.649, "b": 12.143, "c": 5.369, "beta": 105.76}, "sites": [["K", "8f", 0.1663, 0.1223, 0.4228], ["Th", "4e", 0, 0.3738, 0.25], ["Mo", "4e", 0, 0.8549, 0.25], ["Mo", "8f", 0.1565, 0.3891, 0.8981], ["O", "8f", 0.0424, 0.229, 0.5405], ["O", "8f", 0.0741, 0.0626, 0.932], ["O", "8f", 0.0739, 0.4611, 0.6514], ["O", "8f", 0.1095, 0.3121, 0.1013], ["O", "8f", 0.2062, 0.3008, 0.7495], ["O", "8f", 0.2248, 0.472, 0.1065]]}}, "notes_on_the_results": {"notes": ["Through its 8 O, Th shares edges with 2 Th, and corners with 8 Mo. Through its 4 O, Mo1 shares corners with 2 Th. Through its 4 O, Mo2 shares corners with 3 Th. That count leaves out K.", "Learned potentials relaxed some other structures of this formula and put them higher, and DFT didn't calculate them, so one may still be lower.", "The relaxed crystal is itself among the listed phases, one from the Materials Project, and the Materials Project or the COD lists a sample in its space group.", "No moments survive from a start with parallel spins.", "The band gap is indirect, from the zone-boundary point k = (0.5, 0.5, 0) to Γ. The least direct gap lies at the zone-boundary point k = (0.5, 0.5, 0). Here k is in the reciprocal axes of the conventional cell."]}, "run_times": {"relaxation_and_ground_state": ["The learned potential PET-MAD, first guess at the structure, which DFT may not use (36 atoms): 14 s on 4 vCPUs (AMD EPYC).", "Our DFT code, r²SCAN single point, 2 runs (36 atoms): 13 s (75 k-points) and 16 s (24 k-points, spin-polarised) on 16 vCPUs (AMD EPYC).", "Our DFT code, r²SCAN single point (36 atoms, 12 k-points): 17 s on 4 vCPUs (AMD EPYC).", "Our DFT code, r²SCAN relaxation (36 atoms, 24 k-points, 8 steps): 23 s on 16 vCPUs (AMD EPYC).", "Our DFT code, r²SCAN single point with band energies, 2 runs (36 atoms, 24 k-points): 15 s (bands at 22 k-points) and 16 s (bands at 35 k-points) on 16 vCPUs (AMD EPYC).", "Our DFT code, r²SCAN+SOC single point with band energies (36 atoms, 12 k-points, bands at 11 k-points): 25 s on 16 vCPUs (AMD EPYC).", "Together these used 31 vCPU-minutes."]}}